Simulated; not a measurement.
{"material": "amorphous Zr₇₀La₃₀ oxynitride with 20% N", "nominal_atomic_percent": {"La": 11.19, "N": 12.54, "O": 50.17, "Zr": 26.1}, "how_its_cells_were_made": "The learned potential PET-MAD-S 1.6 cooled 6 melts of about 101 atoms (starting temperature 4100 to 4400 K) at 89 to 280 K/ps, with its pressure corrected to DFT's, to 45% of their starting temperature, and then to 300 K in a few ps. VASP, in r²SCAN+rVV10 without spin, then relaxed each glass's atoms and volume at 0 K. Springs kept the hot anions from pairing. So fast a quench leaves more disorder than a real glass has, and the composition may really crystallise or unmix.", "cell": "Number 4 of 6. One cell's values scatter about the glass's.", "atoms_in_the_cell": {"La": 11, "N": 13, "O": 51, "Zr": 27}, "structure": {"method": "A learned potential's quench, last relaxed in r²SCAN+rVV10 by our DFT code.", "cubic_cell_side_angstrom": 11.207, "positions_angstrom": {"La": [[8.17, 8.19, 10.29], [8.48, 7.25, 4.4], [5.74, 8.74, 6.43], [8.62, 2.25, 6.53], [0.68, 9.33, 0.65], [7.93, 4.04, 11.01], [3.38, 0.32, 3.12], [8.96, 0.59, 0.59], [0.58, 2.54, 1.86], [4.62, 6.44, 9.92], [0.46, 7.17, 8.53]], "N": [[4.31, 7.26, 1.89], [2.39, 0.21, 5.85], [10.36, 8.54, 2.44], [1.96, 5.72, 4.26], [8.88, 0.1, 7.77], [4.34, 10.89, 10.38], [2.5, 3.92, 2.27], [3.84, 4.8, 6.12], [6.86, 8.18, 3.05], [7.27, 5.21, 3.47], [10.49, 8.78, 5.12], [1.67, 10.9, 9.24], [6.95, 1.87, 9.72]], "O": [[4.47, 4.43, 8.89], [11.03, 9.56, 7.7], [4.53, 2.16, 4.61], [11.02, 0.15, 2.06], [4.72, 8.05, 8.35], [4.78, 4.6, 3.6], [3.02, 5.34, 0.13], [7.43, 9.16, 8.14], [2.35, 8.62, 7.26], [6.09, 7.89, 0.12], [4.91, 10.6, 7.66], [7.06, 6.67, 6.26], [8.3, 10.97, 2.73], [0.61, 6.8, 6.11], [3.8, 2.07, 7.82], [1.65, 3.47, 6.06], [0.28, 4.82, 7.76], [1.0, 6.9, 1.75], [10.35, 5.8, 3.74], [2.56, 6.15, 8.07], [9.22, 4.84, 5.89], [2.71, 9.84, 1.75], [7.65, 2.58, 4.2], [9.74, 3.96, 1.81], [7.24, 10.62, 10.67], [10.78, 0.1, 5.23], [6.37, 1.4, 7.06], [4.74, 2.0, 1.83], [11.01, 1.88, 7.56], [2.06, 8.56, 4.57], [10.58, 3.01, 4.68], [8.96, 3.81, 8.54], [1.77, 1.96, 3.82], [3.01, 8.38, 10.52], [5.7, 4.53, 0.99], [4.66, 7.1, 5.19], [10.08, 10.22, 10.44], [9.32, 7.31, 7.89], [7.86, 9.63, 5.24], [10.6, 4.77, 10.7], [5.43, 10.61, 1.82], [8.35, 6.34, 0.88], [5.11, 10.6, 4.75], [2.3, 1.83, 0.48], [7.22, 5.85, 9.45], [10.47, 1.76, 10.32], [7.29, 2.26, 1.34], [1.76, 3.08, 9.33], [6.66, 4.14, 6.97], [4.57, 2.37, 10.37], [10.59, 7.49, 10.75]], "Zr": [[2.83, 6.76, 5.95], [10.83, 0.13, 8.91], [9.15, 9.4, 6.91], [10.02, 10.25, 3.52], [3.71, 3.55, 0.65], [6.66, 10.07, 3.44], [6.12, 3.13, 2.9], [2.99, 3.75, 4.33], [0.46, 7.49, 3.87], [3.44, 9.58, 8.91], [9.0, 4.07, 3.68], [10.35, 6.16, 1.01], [4.34, 9.07, 0.83], [1.15, 9.67, 6.01], [5.68, 2.88, 8.42], [6.26, 6.59, 1.89], [5.7, 0.92, 0.15], [0.09, 4.88, 5.67], [8.15, 5.58, 7.68], [4.39, 0.81, 6.21], [5.67, 5.31, 5.38], [2.74, 4.18, 7.83], [2.74, 6.01, 2.15], [6.99, 11.18, 8.61], [10.92, 3.44, 9.18], [2.82, 1.28, 9.81], [0.83, 1.59, 5.64]]}}, "density": {"method": "The volume that VASP's r²SCAN+rVV10 gave after the learned potential's quench.", "known_error": "It was 4% from the measured density (root mean square) in 45 oxide glasses and dense films.", "g_per_cm3": 5.89}, "thermal_conductivity": {"method": "Calculated by the harmonic theory of Allen and Feldman, in r²SCAN+rVV10 without spin, by our plane-wave PAW DFT code. That relaxed the cell's atoms again at its volume, to 0.003 eV/Å, and found its force constants by perturbation theory, at 500 eV and Γ. They were interpolated to 4×4×4 wavevectors, with the long-ranged forces of the Born charges. A mode's diffusivity sums its couplings to the others by the heat flux, and we gave that sum's delta function a Gaussian's standard deviation of 1 meV, which is four spacings of the lower half of the modes. The modes have Bose–Einstein statistics, and the structure is frozen at every temperature. Anharmonicity, the long free paths of sound waves, any electrons' heat and a film's interfaces are left out.", "known_error": "It usually reads low, and it failed its check on films. For about 55 bulk oxide glasses at room temperature, it gave a median 0.8 of the measured value, and 0.65 to 1.1 for eight in ten. About a quarter of those were measured as diffusivities, which we multiplied by our own heat capacities. For 19 oxide and nitride films the median was 0.8 too, but that range was 0.5 to 1.6, and it predicted the changes between one laboratory's films no better than assuming none. In–Zn and In–Ga–Zn oxides read 0.45 to 0.75, and no oxide of Hf or Zr could be checked. Other temperatures are nearly unchecked, and the cold values can be much lower still, as Si₃N₄'s was at 100 K.", "at_300_k_w_per_m_k": 0.881, "along_x_y_and_z_at_300_k_w_per_m_k": [0.906, 0.915, 0.822], "by_temperature_w_per_m_k": {"100 K": 0.44, "150 K": 0.615, "200 K": 0.738, "250 K": 0.823, "300 K": 0.881, "400 K": 0.951, "500 K": 0.989, "600 K": 1.01}}, "dielectric_response": {"method": "Perturbation theory in r²SCAN+rVV10 by our DFT code, on a shifted 2×2×2 mesh, with the ions' part from the harmonic modes at Γ. One soft mode can dominate that part in a cell.", "known_error": "These weren't themselves checked against measurements. In 356 oxide cells both constants were a median 2% above those of a method in VASP, whose static constant erred by about 25% against measured oxides. That one was 1.6 to 1.8 times too high for five of nine films with much La or Zr, and only 0.4 to 0.6 of the four highest measured constants, those of Nb₂O₅, SrTa₂O₆, LaLuO₃ and a bismuth borate.", "electronic_dielectric_constant": 5.3, "static_dielectric_constant": 28.9, "mean_born_charges_e": {"La": 4.3, "N": -3.32, "O": -2.71, "Zr": 4.97}}, "notes_on_the_results": {"remarks": ["1 of the 6 melts showed Bragg peaks at first, and ended amorphous only when cooled again, faster."]}, "run_times": ["r²SCAN+rVV10 relaxation, perturbation theory with a field and Allen–Feldman sums in our DFT code (102 atoms): 681 s on 16 vCPUs (AMD EPYC)."]}